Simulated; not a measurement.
{"formula": "ZrMn6Ga2Sn4", "space_group": "P6/mmm", "property": "Mössbauer parameters", "of": {"nucleus": "119Sn"}, "method": {"name": "r²SCAN", "program": "dft", "known_error": "In our tests its isomer shifts missed 27 measured ones by 0.12 mm/s on average, and its splittings were typically a quarter off, and too large for tin(II)."}, "notes": ["The parameters are for atoms at rest. Velocities are for the γ ray of 23.87 keV. The splitting has the sign of eQVzz, for the excited level's tabulated quadrupole moment Q of −132 mb (Stone, IAEA, INDC(NDS)-0833, 2021). A site's number counts its element's sites in the structure's order.", "The hyperfine field rests on the calculated magnetic order, leaves out its orbital and dipolar parts, and isn't given as a value. At Sb in Pd₂MnSb it was 15% too large (Phys. Rev. C 13, OSTI 7362589).", "The isomer shift is against CaSnO₃ or SnO₂, from the density at the nucleus by a straight line that is fitted to the measured shifts of 27 sites. How well it ranks similar crystals hasn't been tested.", "Spin–orbit coupling is left out, which can move the gradients at and beside Sn. In our tests it moved some heavy elements' by next to nothing, and Bi's in Bi₂Se₃ by over half.", "The gradients are those of the magnetic state, whose order, uneven filling of the orbitals or slight distortion can give a site a gradient or an asymmetry that the structure's symmetry forbids.", "The remaining notes are on the crystal's structure and ground state.", "r²SCAN puts grey tin, the reference for Sn, about 0.1 eV per atom too far below white tin, the metal (against the real difference in Mehl et al., arXiv:2010.07168). So a metal's formation energy can be about 0.1 eV too high for each Sn atom, as our fit to measured intermetallics also finds, with a wide scatter. That changes its energy above the hull only where elemental Sn is a competing phase.", "r²SCAN can give a metal moments that are too large, or that the real one lacks, and can choose the wrong order.", "r²SCAN's large moments on Mn made several metals' volumes over 5% too large in our tests."], "caution": "The crystal's structure or ground state is in some doubt; see the notes after the results.", "structure": {"cell": {"a": 5.509, "c": 8.884}, "sites": [["Zr", "1a", 0, 0, 0], ["Mn", "6i", 0.5, 0, 0.2562], ["Ga", "2d", "1/3", "2/3", 0.5], ["Sn", "2c", "1/3", "2/3", 0], ["Sn", "2e", 0, 0, 0.3354]], "relaxed_in": "r²SCAN", "starting_structure": "a calculated one from the Materials Project"}, "values": {"sites": {"Sn1": {"isomer_shift_mm_per_s": 1.63, "quadrupole_splitting_mm_per_s": 0.84, "Vzz_1e21_V_per_m2": -10.2, "asymmetry": 0, "Vzz_axis": "along c", "contact_hyperfine_field_T": null}, "Sn2": {"isomer_shift_mm_per_s": 1.83, "quadrupole_splitting_mm_per_s": null, "contact_hyperfine_field_T": null}}, "mean_isomer_shift_mm_per_s": 1.73}, "ground_state": {"method": "r²SCAN", "program": "dft", "energy_above_hull_meV_per_atom": 50, "magnetic_order": "antiferromagnetic"}, "notes_on_the_results": {"notes": ["At Sn1 the calculation gives a contact hyperfine field of zero.", "At Sn2 the calculation gives a quadrupole splitting of +0.02 mm/s, from Vzz = −0.23 along c (along its bonds to Sn and Zr) and η = 0 (a coarser mesh of k-points changes it by 0.03 mm/s), with Vzz in 10²¹ V/m². The mesh changes the quadrupole splitting by more than its size, so it isn't given as a value.", "At Sn2 the calculation gives a contact hyperfine field of size 39.6 T.", "By Löwdin's projections, Sn1's valence shell holds 1.42 s and 3.24 p electrons, of which the p orbital along the axis of Vzz holds 1.20 electrons, and the two across it 1.02 each on average; Sn2's valence shell holds 1.46 s and 3.06 p electrons, of which the p orbital along the axis of Vzz holds 0.98 electrons, and the two across it 1.04 each on average. These counts move charge from anions to cations, so they compare only between sites with like neighbours, and to about 0.03 electron. In our tests an imbalance of under 0.2 electron followed the gradient poorly. In a few test crystals an s electron was worth about +3.6 mm/s of shift, and a p electron −0.4.", "The remaining notes are on the crystal's structure and ground state.", "Learned potentials relaxed some other structures of this formula and put them higher, and DFT didn't calculate them, so one may still be lower."]}, "run_times": {"this_property": ["r²SCAN single point with electric field gradients, 2 runs (26 atoms, spin-polarised): 59 s (192 k-points) and 93 s (300 k-points) on 16 vCPUs.", "r²SCAN single point (26 atoms, 300 k-points, spin-polarised): 92 s on 16 vCPUs (AMD EPYC).", "Together these used 65 vCPU-minutes."]}}